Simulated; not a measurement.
{"reaction": "Rh(allyl)(CO)3 → Rh(CO)3 + allyl", "what": "Loss of allyl from (allyl)tricarbonylrhodium as a radical, in the gas", "ligands": {"allyl": "allyl", "CO": "carbonyl"}, "about": "Each species is calculated as one uncharged molecule in vacuum, in its lowest form found, whatever its form in a real solid, liquid or vapour. Molecules are chosen to fill series, and some have never been made.", "series": ["Loss of allyl from M(allyl)(CO)3 as a radical, in the gas"], "method": {"program": "The DFT code, in Gaussian basis sets, with all electrons and scalar relativity (X2C).", "structures": "Shapes, conformers and spins were searched with the learned potential OrbMol-v2. The lowest few of each spin were then relaxed in PBE0-D3(BJ), which also gave the harmonic vibrations. That used x2c-TZVPPall on C and H, and the energies' basis on other atoms.", "energies": "Single points on those structures, each with a search for lower electronic states, in x2c-TZVPPall (quadruple zeta from K on) with added diffuse functions, and with no counterpoise correction. Open shells are unrestricted, and so is a singlet where that lowers it. Each species has the spin that is lowest in ωB97M-V, which is the main method. ωB97M(2) is a double hybrid. Its second-order term can fail badly for a partly filled d shell, above all in the first row.", "CCSD(T)": "On restricted Hartree–Fock orbitals, in x2c-TZVPPall, plus MP2's change on going to x2c-QZVPPall with added diffuse functions. Hf to Hg instead have cc-pwCVTZ-PP and cc-pwCVQZ-PP, with core potentials. The valence is correlated, with any shells just under it, and the rest is frozen. It isn't extrapolated to a complete basis. Where CCSD(T)'s reference wasn't Hartree–Fock's lowest determinant, both runs of MP2 kept that reference, by maximum overlap. ", "thermal_terms": "An ideal gas at 1 bar, of rigid rotors with PBE0-D3(BJ)'s unscaled harmonic vibrations. The entropy of modes under about 100 cm⁻¹ is damped by Grimme's formula. Only one conformer counts, so entropies and free energies of floppy molecules are rough. All the methods share these terms, and the spin–orbit shift.", "charges_and_bond_orders": "Intrinsic charges and spin populations come from the DFT code's own form of intrinsic atomic orbitals, and bond orders are Wiberg–Mayer indices in similar orbitals.", "spin_orbit_coupling": "Its shift is that of self-consistent two-component PBE0, in a triple-zeta basis with spin–orbit core potentials on heavy atoms. A light degenerate radical has its first-order lowering instead, and a free F, Cl or Br atom has its hydride's shift plus that lowering (an atom's from the DFT code's built-in PBE atom)."}, "check_against_measurements": "This reaction counts as unchecked, as the check had too few cases like it. On 30 measured transition metals' bond enthalpies (nearly all to F, Cl or methyl, and none of them to Zr or Hf), ωB97M-V is off by a mean of 18 kJ/mol (4.8%), and passes the marks that were set beforehand.", "check_of_the_search": "Of 139 random reactions that were searched again, with 2.5 times the effort and other random starts, 0 of 263 species and 2 of 32 saddles came out over 4 kJ/mol lower. The largest fall in a barrier was 41 kJ/mol (13%). The reaction enthalpies moved by a mean of 0.1 kJ/mol (0.04%). That leaves out 1 whose repeat hadn't ended.", "doubts": ["Some of these results are doubtful; see the notes after them."], "products_less_reactants": {"enthalpy_at_298_K_kJ_per_mol": {"ωB97M-V": 227.2, "PBE0-D3(BJ)": 218.2, "r²SCAN-D4": 216.4, "ωB97M(2)": 264.7, "CCSD(T)": 247.0}, "agreement": "The 5 values agree on its sign. They span 48 kJ/mol, or 21% of ωB97M-V's.", "its_parts_kJ_per_mol": {"ωB97M-V electronic energy": 239.7, "spin–orbit shift": 0.0, "PBE0-D3(BJ) zero-point energy": -15.6, "heating to 298 K": 3.1}, "PBE0-D3(BJ)_entropy_at_298_K_J_per_mol_K": 194, "ωB97M-V_Gibbs_energy_at_1_bar_kJ_per_mol": {"298 K": 169, "500 K": 128, "700 K": 88}, "D3(BJ)_dispersion's_part_of_PBE0's_value_kJ_per_mol": 16.7}, "the_broken_bond_in_PBE0-D3(BJ)": {"ligand": "allyl", "binds": "by 3 of its 3 possible donor atoms", "distances_Å": {"Rh–C": [2.141, 2.203, 2.204]}, "sum_of_those_bonds'_orders": 1.13, "ligand's_intrinsic_charge_e": -0.24, "ligand's_Bader_charge_e": -0.09, "electronic_energy_to_part_the_unrelaxed_fragments_kJ_per_mol": 340, "their_relaxation_afterwards_kJ_per_mol": {"the rest": -60, "the ligand": -48}}, "ceilings_on_the_rate": {"method": "A rough ceiling, as no path was searched: the equilibrium constant, times the rate at which the two products would rejoin if every collision of hard spheres 5 Å across did so, and at most kT/h. A barrier to rejoining, a change of spin or the need to line up makes the real rate lower, perhaps by powers of ten. It's the forward rate alone, in the high-pressure limit, so a small molecule at a reactor's pressure can be far slower, and a surface far faster. The rates aren't checked against measurements, and an error of 10 kJ/mol changes one 8-fold at 300 °C. The methods share their entropies, whose error can be tenfold too, and isn't in the spread.", "200 °C": {"log10_of_the_rate_per_s": {"ωB97M-V": -5.0, "PBE0-D3(BJ)": -4.0, "r²SCAN-D4": -3.8, "ωB97M(2)": -9.1, "CCSD(T)": -7.1}, "spread_across_methods_in_powers_of_ten": 5.3, "in_ωB97M-V": {"set_by": "the products' parting", "ΔH_kJ_per_mol": 226, "log10_of_the_prefactor_of_exp(−ΔH/RT)_per_s": 20.0}}, "300 °C": {"log10_of_the_rate_per_s": {"ωB97M-V": -0.6, "PBE0-D3(BJ)": 0.3, "r²SCAN-D4": 0.4, "ωB97M(2)": -4.0, "CCSD(T)": -2.4}, "spread_across_methods_in_powers_of_ten": 4.4, "in_ωB97M-V": {"set_by": "the products' parting", "ΔH_kJ_per_mol": 226, "log10_of_the_prefactor_of_exp(−ΔH/RT)_per_s": 20.0}}, "400 °C": {"log10_of_the_rate_per_s": {"ωB97M-V": 2.5, "PBE0-D3(BJ)": 3.2, "r²SCAN-D4": 3.3, "ωB97M(2)": -0.4, "CCSD(T)": 1.0}, "spread_across_methods_in_powers_of_ten": 3.7, "in_ωB97M-V": {"set_by": "the products' parting", "ΔH_kJ_per_mol": 225, "log10_of_the_prefactor_of_exp(−ΔH/RT)_per_s": 19.9}}}, "species": [{"species": "Rh(allyl)(CO)3", "name": "(allyl)tricarbonylrhodium", "formula": "C6H5O3Rh", "spin": "singlet", "spins_tried": ["singlet", "triplet"], "starts_relaxed": {"by the learned potential": 30, "by DFT, until clearly higher": 3}, "in_PBE0-D3(BJ)": {"bonds_to_the_centre": [{"ligand": "allyl", "count": 1, "binds": "by 3 of its 3 possible donor atoms", "distances_Å": {"Rh–C": [2.141, 2.203, 2.204]}, "sum_of_those_bonds'_orders": 1.13, "ligand's_intrinsic_charge_e": -0.24}, {"ligand": "CO", "count": 1, "distances_Å": {"Rh–C": 1.985}, "bond_order": 0.61, "relaxed_force_constant_N_per_m": 165, "ligand's_intrinsic_charge_e": -0.15}, {"ligand": "CO", "count": 2, "distances_Å": {"Rh–C": 1.905}, "bond_order": 0.81, "relaxed_force_constant_N_per_m": 241, "ligand's_intrinsic_charge_e": -0.13}], "angles_degrees": {"C–Rh–C": [95, 107, 108], "C–Rh–allyl": [106, 120]}, "centre's_charge_e": {"intrinsic": 0.65, "Bader": 0.48}, "dipole_moment_D": 2.09, "highest_filled_level_eV": -6.55, "orbital_gap_eV": 5.56, "zero_point_energy_kJ_per_mol": 250.1, "entropy_at_298_K_J_per_mol_K": 443, "strongest_harmonic_infrared_bands_[cm⁻¹,km/mol]": [[304, 39], [537, 36], [2107, 853], [2119, 1020], [2166, 469]], "atoms_Å": "Rh 0.000 0.000 0.000; C 1.279 0.237 -1.778; C -0.054 -0.056 -2.139; C -1.028 0.885 -1.736; H 2.051 -0.503 -1.950; H 1.615 1.266 -1.787; H -0.333 -1.024 -2.535; H -2.077 0.657 -1.875; H -0.779 1.939 -1.744; C 0.490 1.696 0.907; O 0.758 2.626 1.499; C 1.083 -1.377 0.748; O 1.744 -2.199 1.173; C -1.614 -0.628 0.791; O -2.591 -0.997 1.242"}}, {"species": "Rh(CO)3", "name": "tricarbonylrhodium", "formula": "C3O3Rh", "spin": "doublet", "⟨S²⟩_in_ωB97M-V": 0.755, "starts_relaxed": {"by the learned potential": 16, "by DFT, until clearly higher": 5}, "in_PBE0-D3(BJ)": {"bonds_to_the_centre": [{"ligand": "CO", "count": 2, "distances_Å": {"Rh–C": 1.935}, "bond_order": 0.8, "relaxed_force_constant_N_per_m": 206, "ligand's_intrinsic_charge_e": -0.08}, {"ligand": "CO", "count": 1, "distances_Å": {"Rh–C": 1.863}, "bond_order": 0.96, "relaxed_force_constant_N_per_m": 273, "ligand's_intrinsic_charge_e": -0.06}], "angles_degrees": {"C–Rh–C": [97, 165]}, "centre's_charge_e": {"intrinsic": 0.23, "Bader": 0.35}, "centre's_intrinsic_spin_population": 0.51, "dipole_moment_D": 0.52, "highest_filled_level_eV": -6.13, "orbital_gap_eV": 2.84, "zero_point_energy_kJ_per_mol": 60.7, "entropy_at_298_K_J_per_mol_K": 379, "strongest_harmonic_infrared_bands_[cm⁻¹,km/mol]": [[398, 69], [471, 41], [522, 52], [2106, 1930], [2118, 750]], "atoms_Å": "Rh 0.000 0.000 0.000; C 0.582 -1.647 -0.833; O 0.874 -2.673 -1.221; C -0.375 1.849 0.430; O -0.649 2.891 0.788; C -0.773 -0.759 1.516; O -1.245 -1.223 2.441"}}, {"species": "allyl", "name": "allyl radical", "formula": "C3H5", "smiles": "[CH2]C=C", "spin": "doublet", "⟨S²⟩_in_ωB97M-V": 0.783}], "notes_on_the_results": {"doubts": ["The reaction energy by ωB97M(2) lies 38 kJ/mol outside the range of ωB97M-V, PBE0-D3(BJ) and r²SCAN-D4. Either side may be wrong, as where one determinant describes a species badly.", "The DFT code warned of allyl in CCSD(T) (reference not lowest), so that method's value is less sure."]}, "run_times": ["search over shapes, conformers and spins, with the learned potential OrbMol-v2, 3 runs (7 to 15 atoms): 24 to 115 s each on 4 vCPUs (AMD EPYC).", "PBE0-D3(BJ) relaxations and vibrations, in the DFT code (15 atoms): 268 s on 8 vCPUs (AMD EPYC).", "single points in four functionals, with PBE0's charges and bond orders, in the DFT code (15 atoms): 116 s on 8 vCPUs (AMD EPYC).", "PBE0-D3(BJ) relaxations and vibrations, in the DFT code, 2 runs (7 to 8 atoms): 36 to 784 s each on 4 vCPUs (AMD EPYC).", "single points in four functionals, with PBE0's charges and bond orders, in the DFT code, 2 runs (7 to 8 atoms): 14 to 95 s each on 4 vCPUs (AMD EPYC).", "PBE0 single points without and with spin–orbit coupling, in the DFT code (15 atoms): 10 s on 8 vCPUs (AMD EPYC).", "CCSD(T) in a triple-zeta basis, and MP2 in a quadruple-zeta one, in the DFT code, 2 runs (7 to 15 atoms): 265 to 392 s each on 16 vCPUs (AMD EPYC).", "PBE0 single points without and with spin–orbit coupling, in the DFT code, 2 runs (7 to 8 atoms): 6 to 39 s each on 4 vCPUs (AMD EPYC).", "CCSD(T) in a triple-zeta basis, and MP2 in a quadruple-zeta one, in the DFT code, 2 runs (8 atoms): 27 to 34 s each on 8 vCPUs (AMD EPYC).", "PBE0-D3(BJ) single points of the two unrelaxed fragments, in the DFT code (7 atoms): 8 s on 4 vCPUs (AMD EPYC)."]}